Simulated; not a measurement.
{"material": "amorphous AlN", "defect": "Si in place of Al", "method": "These results are calculated by density functional theory, in the hybrid HSE06 unless a key names another functional. The film is modelled by 6 periodic cells, with no surface, which were chosen from 12 for a low energy and a wide gap. First the learned potential PET-MAD-S 1.6 quenched them from the melt at about 100 K/ps, with springs to keep hot anions from pairing. r²SCAN then aged each by keeping whichever of over 100 local disturbances lowered it, and r²SCAN+rVV10 relaxed it to zero stress. Plain r²SCAN then relaxed its atoms once more. Each site is a random Al atom of a cell. The film only relaxes about the defect, and isn't melted or annealed with it, so an impurity that was there during growth may be bonded otherwise. Our plane-wave PAW DFT code relaxed each charge at fixed volume and spin, first in r²SCAN (500 eV) from distorted starts and from the neighbouring charges' structures, and then in HSE06 (450 eV) from the best of those, at the k-point (¼, ¼, ¼), with Γ too for the band edges. Spin–orbit coupling and zero-point motion are left out. Charged cells have Kumagai and Oba's correction, and vertical levels that of Gake et al., both in our own code, with the film's dielectric constants from perturbation theory in r²SCAN, at Γ in one to three of its cells.", "known_error": "In our tests, mostly on vacancies, H and main-group guests in oxides and nitrides, a site's thermodynamic level in HSE06 moved by 0.05 eV in VASP at the same structures (root mean square), by 0.2 in a cell four times as large, and by 0.2 with 60% more starts, which moved a mean of six sites by 0.1. Most hardly moved, and a few by 1 eV or more. Those starts moved HSE06's vertical levels by 0.4 eV, and formation energies in both HSE06 and r²SCAN by 0.2, apart from two sites in Si₃N₄. Where we compared them, HSE06's gaps of such cells lay from about 1.5 eV under measured ones (SiO₂ and AlN) to about 1 over (Nb₂O₅), so whether a level near an edge is in a real film's gap isn't settled.", "check_against_measurements": "We found no measured level of an identified defect in an amorphous nitride. In HSE06, eleven vertical levels in amorphous oxides were 0.9 eV from measured absorption, photoemission and detrapping energies (root mean square), which misses our bar of 0.6, though an absorption also has the attraction that these leave out. The error in a change was 1.2 eV, against 2.1 for predicting none. HSE06's thermodynamic levels in two silicate glasses failed against redox potentials in melts: under 80% of pairs were in order, and changes were worse than predicting none. A melt compensates each charge and these cells don't, and the errors follow the defect's charge, by about 1 eV for each unit.", "definitions": "A level is the Fermi level at which two relaxed charges are equal in energy, whatever barrier lies between them. A vertical level keeps the atoms of its first charge, and has no attraction between electron and hole. Each method's edges are its own highest filled and lowest empty levels of the same cell with nothing added. They can be tail states, and they and the film's own traps can lie on the miscoordinated atoms that a fast quench leaves. U is the level at which a charge gains an electron less that at which it loses one. It is given only at sites where every carrier is on or beside the defect, and the spin on the Si changes in both steps with no bond between anions made or broken, so its mean needn't be the difference of the mean levels. A carrier counts as spread if under about half of it lies in a sphere of 15 atoms' volume. So small a cell can't hold a shallow, hydrogen-like state. A state with no unpaired electron is spin-restricted. Each method has its own state of each charge, which is the lowest that it found, except that one with a spread carrier has to be 0.7 eV lower to count, and one with a carrier trapped elsewhere 0.5 eV. Charges that weren't tried can be lower, as the film itself can trap further carriers. A bond is any contact within 0.45 Å of the covalent radii's sum that no third atom bridges at over 80°. Formation energies have the Fermi level at the method's own valence edge, and exchange atoms with Si and fcc Al. They leave out what the glass itself gained, where undoing the defect shows a gain. If the Si held all the change, its formal valence would be the charge plus 3. An atom's spin or share is that in its Voronoi cell.", "charges_tried": ["+1", "0", "−1"], "site": "1 of 6", "place_angstrom": [2.84, 5.23, 2.66], "bonds_of_the_Al_that_was_there_in_r2scan": "N at 1.87, N at 1.88, N at 1.88, N at 1.91 Å", "the_host_cells_atoms_by_number_of_bonds_in_r2scan": {"Al": {"3": 3, "4": 49, "5": 2}, "N": {"3": 2, "4": 51, "5": 1}}, "structure_before_relaxing_made_from_the_r2scan_host": {"lattice_angstrom": [[10.972, -0.127, -0.09], [-0.129, 10.337, -0.141], [-0.092, -0.14, 10.443]], "positions_angstrom": {"Al1": [5.47, 5.63, 4.34], "Al2": [7.01, 1.34, 4.86], "Al3": [6.74, 2.03, 1.72], "Al4": [10.19, 6.32, 4.29], "Al5": [3.84, 8.6, 9.27], "Al6": [10.75, 4.83, 9.37], "Al7": [0.8, 8.57, 9.4], "Al8": [9.38, 4.44, 1.67], "Al9": [1.65, 6.93, 5.14], "Al10": [7.05, 6.81, 0.55], "Al11": [7.99, 4.62, 7.83], "Al12": [0.64, 9.15, 3.95], "Al13": [5.4, 4.92, 1.94], "Al14": [9.89, 7.21, 7.39], "Al15": [7.62, 1.52, 7.86], "Al16": [5.3, 0.27, 7.46], "Al17": [8.82, 9.22, 3.79], "Al18": [3.38, 9.88, 4.87], "Al19": [5.1, 5.78, 8.97], "Al20": [0.51, 3.76, 3.93], "Al21": [2.85, 6.71, 0.05], "Al22": [0.71, 2.56, 0.64], "Al23": [5.67, 0.58, 10.02], "Al24": [2.01, 1.23, 3.03], "Al25": [10.78, 9.93, 0.9], "Al26": [3.81, 2.55, 0.87], "Al27": [4.61, 7.52, 6.63], "Al28": [10.83, 4.55, 6.49], "Al29": [7.0, 8.49, 8.48], "Al30": [8.34, 4.03, 4.35], "Al31": [1.98, 2.13, 6.27], "Al32": [9.34, 7.15, -0.18], "Al33": [4.79, 7.89, 2.25], "Al34": [5.08, 0.34, 2.57], "Al35": [6.36, 3.67, 9.68], "Al36": [7.57, 9.3, 1.2], "Al37": [2.52, 3.76, 8.76], "Al38": [2.58, 9.75, 1.14], "Al39": [0.64, 7.19, 1.79], "Al40": [4.37, 2.76, 3.86], "Al41": [7.81, 6.54, 2.83], "Al42": [3.14, 4.66, 5.68], "Al43": [10.6, 0.41, 8.47], "Al44": [9.1, 2.41, 10.29], "Al45": [0.74, 9.64, 6.51], "Al46": [8.67, 9.6, 6.28], "Al47": [2.26, 6.15, 7.94], "Al48": [7.73, 6.75, 5.73], "Al49": [2.4, 0.83, 9.16], "Al50": [5.85, 8.85, 4.79], "Al51": [9.99, 1.54, 5.62], "Al52": [9.47, 1.6, 2.7], "Al53": [5.18, 3.38, 6.76], "N54": [8.71, 6.1, 1.23], "N55": [3.77, 8.3, 0.71], "N56": [3.51, 0.99, 1.84], "N57": [4.13, 0.13, 9.01], "N58": [1.88, 8.89, 5.3], "N59": [8.19, 7.98, 7.05], "N60": [5.94, 7.04, 5.39], "N61": [6.19, 1.79, 6.59], "N62": [10.28, 0.98, 10.23], "N63": [6.8, 0.02, 8.61], "N64": [6.06, 4.54, 7.99], "N65": [1.33, 0.89, 7.56], "N66": [0.32, 3.02, 5.7], "N67": [9.24, 0.91, 7.22], "N68": [8.5, 4.9, 6.07], "N69": [7.76, 8.08, 10.09], "N70": [6.0, 5.39, 0.2], "N71": [1.4, 10.07, 10.19], "N72": [8.68, 7.36, 4.2], "N73": [1.93, 4.93, 4.28], "N74": [0.96, 4.72, 8.14], "N75": [0.52, 7.38, 3.55], "N76": [1.17, 9.91, 2.4], "N77": [2.24, 7.64, 8.94], "N78": [10.5, 3.85, 0.26], "N79": [7.4, 9.87, 4.85], "N80": [2.93, 1.44, 4.68], "N81": [0.0, 6.48, 6.11], "N82": [4.41, 6.22, 2.89], "N83": [2.27, 2.5, 10.09], "N84": [6.92, 4.95, 3.31], "N85": [10.84, 8.04, 0.34], "N86": [8.68, 2.14, 4.41], "N87": [3.38, 5.31, 9.24], "N88": [8.44, 2.71, 1.56], "N89": [4.63, 9.35, 6.15], "N90": [3.94, 3.73, 2.26], "N91": [9.92, 4.64, 3.47], "N92": [5.26, 7.59, 8.43], "N93": [9.4, 5.9, 8.72], "N94": [4.79, 4.11, 5.09], "N95": [5.9, 1.79, 3.42], "N96": [3.23, 3.27, 7.09], "N97": [8.01, 3.02, 8.94], "N98": [3.1, 6.41, 6.32], "N99": [10.26, 9.9, 5.0], "N100": [9.12, 10.03, 2.12], "N101": [0.51, 2.34, 2.6], "N102": [4.54, 9.26, 3.49], "N103": [6.39, 0.22, 1.23], "N104": [1.79, 5.93, 1.28], "N105": [6.67, 7.82, 2.07], "N106": [5.6, 2.51, 0.18], "N107": [10.71, 8.84, 7.85], "Si108": [2.84, 5.23, 2.66]}}, "gap_in_hse06_ev": 3.72, "gap_in_r2scan_ev": 2.96, "levels": [{"charges": "+1/0", "above_valence_edge_in_hse06_ev": 3.03, "below_conduction_edge_in_hse06_ev": 0.69, "above_valence_edge_in_r2scan_ev": 2.35, "notes_on_hse06": ["Here a carrier lies mainly on the film's atoms beyond the defect's first neighbours at charge 0, in a trap that the film has anyway or that the defect made."]}, {"charges": "0/−1", "above_valence_edge_in_hse06_ev": 2.68, "below_conduction_edge_in_hse06_ev": 1.05, "above_valence_edge_in_r2scan_ev": 2.16, "notes_on_hse06": ["Here a carrier lies mainly on the film's atoms beyond the defect's first neighbours at charge 0, in a trap that the film has anyway or that the defect made."]}, {"charges": "+1/−1", "above_valence_edge_in_hse06_ev": 2.85, "below_conduction_edge_in_hse06_ev": 0.87, "above_valence_edge_in_r2scan_ev": 2.25}], "states_in_hse06": [{"charge": "+1", "unpaired_electrons": 0, "lowest_of_the_charges_tried_at_fermi_levels": "below 2.85 eV", "formation_energy_in_r2scan_ev": -1.61, "correction_included_in_hse06_ev": 0.19, "bonds_of_the_added_Si": "N at 1.73, N at 1.75, N at 1.76, N at 1.79 Å", "unpaired_electrons_tried_in_either_method": [0], "starts": {"HSE06": 1, "r²SCAN": 7}, "largest_force_ev_per_angstrom": 0.005, "relaxed_positions_of_atoms_that_moved_over_0.15_angstrom": {"N73": [2.04, 4.84, 4.13], "N104": [1.98, 5.93, 1.44]}}, {"charge": "0", "unpaired_electrons": 1, "carriers": "some trapped elsewhere in the film", "formation_energy_in_r2scan_ev": 0.74, "bonds_of_the_added_Si": "N at 1.72, N at 1.75, N at 1.75, N at 1.79 Å", "atoms_with_most_spin": [{"atom": "Al28", "spin": 0.3, "from_the_added_atom_angstrom": 5.0, "bonds": "N at 1.89, N at 1.92, N at 1.92 Å"}, {"atom": "Al6", "spin": 0.17, "from_the_added_atom_angstrom": 5.1, "bonds": "N at 1.79, N at 1.81, N at 1.84 Å"}], "unpaired_electrons_tried_in_either_method": [1], "starts": {"HSE06": 2, "r²SCAN": 14}, "largest_force_ev_per_angstrom": 0.014, "relaxed_positions_of_atoms_that_moved_over_0.15_angstrom": {"Al6": [10.54, 4.62, 9.12], "Al28": [10.88, 4.43, 6.58], "N68": [8.24, 4.99, 5.94], "N73": [2.04, 4.89, 4.16], "N104": [1.97, 5.94, 1.46]}}, {"charge": "−1", "unpaired_electrons": 0, "carriers": "on or beside the defect", "lowest_of_the_charges_tried_at_fermi_levels": "above 2.85 eV", "formation_energy_in_r2scan_ev": 2.89, "correction_included_in_hse06_ev": -0.02, "bonds_of_the_added_Si": "N at 1.76, N at 1.78, N at 1.79, Al at 2.53 Å", "unpaired_electrons_tried_in_either_method": [0, 2], "starts": {"HSE06": 1, "r²SCAN": 20}, "largest_force_ev_per_angstrom": 0.016, "relaxed_positions_of_atoms_that_moved_over_0.15_angstrom": {"Al6": [10.9, 5.11, 9.51], "Al7": [0.75, 8.36, 9.58], "Al21": [2.74, 6.38, 0.44], "Al25": [10.73, 10.13, 0.88], "Al32": [9.23, 7.25, -0.28], "Al39": [0.27, 7.44, 1.63], "Al45": [1.38, 9.22, 7.1], "N55": [3.62, 8.15, 0.72], "N65": [1.46, 0.78, 7.62], "N69": [7.58, 8.06, 10.06], "N73": [2.06, 4.88, 4.12], "N77": [2.24, 8.07, 8.34], "N85": [10.39, 8.44, 0.38], "N87": [3.29, 5.44, 9.29], "N99": [10.12, 9.97, 4.83], "N100": [8.97, 10.18, 2.09], "N104": [0.99, 6.68, 0.08], "Si108": [3.02, 5.17, 2.65]}}]}